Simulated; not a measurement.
{"formula": "FePt", "space_group": "P4/mmm", "property": "relaxed structure and ground state", "method": {"name": "PBE0", "program": "dft", "in_general": "The crystal is relaxed with density functional theory in a plane-wave PAW code, using PBE0, a hybrid functional with a quarter of exact exchange, with spin. DFT starts from a learned potential's guess (PET-MAD or PET-OMat) where that lies near the starting structure, and from the starting structure too where the guess goes far. A few collinear magnetic orders are tried wherever a moment survives, and the relaxation keeps the starting symmetry unless such an order lowers it. All this is at 0 K, for perfectly ordered crystals, without zero-point energy, spin–orbit coupling, a Hubbard U or long-range dispersion forces. Here r²SCAN relaxes each crystal first and searches its magnetic orders. PBE0 then relaxes it again on a coarser k-mesh, and its energy is corrected to the usual mesh by the change that r²SCAN shows between the two. In HSE06, where we tested it, that leaves an error of about 2 meV per atom in an insulator, and up to 20 in a metal. Where both functionals give a crystal no moments and a gap of over 0.15 eV, and r²SCAN shows that the coarser mesh displaces its structure, that is corrected in the same way.", "caveats": ["In a magnetic alloy or element, PBE0 has several states of the d orbitals, and one of lower symmetry may lie below this one. In our tests in HSE06 one did in four of eight such metals, by 0.04 to 0.21 eV per atom. Opposed spins can themselves lower the symmetry and reach such a state, so the difference between the two orders may be off by as much."]}, "notes": ["In a magnetic alloy or element, PBE0 has several states of the d orbitals, and one of lower symmetry may lie below this one. In our tests in HSE06 one did in four of eight such metals, by 0.04 to 0.21 eV per atom. Opposed spins can themselves lower the symmetry and reach such a state, so the difference between the two orders may be off by as much.", "PBE0 began from r²SCAN's result, and ran on a coarser k-mesh. Its energy is corrected to the usual mesh by the change that r²SCAN shows between the two, which in a metal leaves it uncertain by 5 to 20 meV per atom."], "values": {"volume_Å3_per_atom": 14.28, "density_g_per_cm3": 14.59, "formation_energy_eV_per_atom": -0.514, "band_gap_eV": 0.0, "magnetic_order": "antiferromagnetic", "net_spin_moment_μB_per_formula_unit": 0.0, "largest_atomic_spin_moment_μB": 3.52}, "structure": {"cell": {"a": 2.76, "c": 3.749}, "sites": [["Fe", "1a", 0, 0, 0], ["Pt", "1d", 0.5, 0.5, 0.5]], "relaxed_in": "PBE0", "starting_structure": "a measured one from the Crystallography Open Database", "before_relaxation": {"space_group": "P4/mmm", "cell": {"a": 2.722, "c": 3.7}, "sites": [["Fe", "1a", 0, 0, 0], ["Pt", "1d", 0.5, 0.5, 0.5]]}}, "measured": ["Measured at an unlisted temperature: a = 2.722 Å and c = 3.700 Å (Yuasa et al., Journal of the Physical Society of Japan 63, 3129, 1994; COD 1540807). The relaxed volume is 4.2% larger."], "notes_on_the_results": {"notes": ["Relaxed FePt: space group P4/mmm, 2 atoms in the primitive cell, 14.28 Å³ per atom, 14.59 g/cm³", "Neighbours: Fe has 8 Pt at 2.71 Å and 4 Fe at 2.76 Å [cuboctahedron]. Pt has 8 Fe at 2.71 Å and 4 Pt at 2.76 Å [cuboctahedron].", "Formation energy: −0.514 eV per atom, from ferromagnetic bcc Fe (space group Im-3m) and fcc Pt (space group Fm-3m, ferromagnetic in the lowest state that our search found in PBE0, unlike the real metal).", "Magnetism: undecided, since its best parallel and opposed orders are too close to rank. The results here are for the one that is antiferromagnetic, with no net moment. Spins are parallel out to 2.76 Å, and opposed in all of the Fe–Fe pairs at 3.75 Å and in none at 3.90 Å. The spins form alternating (001) layers, 3.7 Å apart. The moments within atomic spheres, whose radii are about 0.4 of each atom's shortest bond and so grow with it, are Fe ±3.52 μB. r²SCAN searched the magnetic orders from ten collinear starts, and its best with opposed spins was then relaxed in PBE0, as were parallel spins. In PBE0 it lies 3.5 meV per Fe below them, give or take 40 on these k-meshes, which is too little to rank them. In r²SCAN itself, the best order with opposed spins lies 24 meV per Fe above parallel spins.", "r²SCAN had relaxed the crystal to 13.91 Å³ per atom.", "Band gap (PBE0): none, so it is a metal."]}, "run_times": {"this_calculation": ["r²SCAN single point, 17 runs: from 3 s (2 atoms, 294 k-points, spin-polarised) to 48 s (8 atoms, 504 k-points, spin-polarised, light settings) on 4 vCPUs (Intel Xeon), summing to 5.6 min.", "r²SCAN single point (8 atoms, 484 k-points, spin-polarised, light settings): 3 s on one H100 GPU.", "r²SCAN relaxation, 4 runs (spin-polarised): from 43 s (2 atoms, 3,042 k-points, 5 steps) to 2.2 min (4 atoms, 640 k-points, 8 steps) on 4 vCPUs (Intel Xeon), summing to 5.0 min.", "r²SCAN relaxation, 3 runs (spin-polarised, 5 steps): from 25 s (2 atoms, 7,436 k-points) to 52 s (2 atoms, 7,776 k-points) on 16 vCPUs, summing to 1.9 min.", "PBE0 single point, 4 runs (spin-polarised): from 3.0 min (2 atoms, 1,944 k-points) to 14 min (4 atoms, 972 k-points) on 16 vCPUs, summing to 29 min.", "PBE0 relaxation, 2 runs (spin-polarised, 5 steps): 11 min (2 atoms, 1,944 k-points) and 14 min (4 atoms, 972 k-points) on 16 vCPUs (AMD EPYC).", "Together these used 16 vCPU-hours and 3 s of an H100."]}}